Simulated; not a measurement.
{"material": "amorphous Hf₀.₆Ta₀.₄O₂.₂ on 4H-SiC", "family": "amorphous insulators on GaN and silicon carbide", "design": {"channel": "4H-SiC", "host": "Hf", "guest": "Ta", "share": 0.4, "nitrogen": 0}, "what": "one cell of amorphous Hf₀.₆Ta₀.₄O₂.₂", "formula": "Hf18Ta12O66", "method": "Quenched from the melt with the learned potential PET-MAD, which also gave the vibrations, and relaxed with its cell in r²SCAN (our DFT code). The gap with vibrations is from one snapshot, so its difference from the gap at rest is noisy. A gap is at Γ. It passes over one filled level for every 20 anions, and up to as many empty ones that are spread over fewer than ten atoms. The optical permittivity is from r²SCAN in VASP.", "check_against_measurements": {"summary": "Barriers for holes were compared with 18 photoemission values from three groups, mostly of simple oxides on GaN. A change of insulator within one group's values was 0.63 eV off, against 1.03 eV for predicting no change, but among the metal oxides alone it was hardly better than predicting no change. Barriers for electrons failed the same check (1.6 eV off, no better than no change), and oxynitrides, the interface's own dipole and the other properties are unchecked.", "properties": {"barrier for holes": {"bar": "missed, with an error in a change of 0.63 eV, where 0.5 was allowed and predicting no change gives 1.03", "least_change_taken_as_resolved": "0.65 eV"}}, "failed": {"barrier for electrons": "an error in a change of 1.63 eV, against a bar of 0.50 and 1.60 for predicting no change"}}, "known_limit": "Against 12 measured cases on GaN and SiC, ten of this method's conduction edges were within about 0.8 eV, as often high as low. MgO's was about 3 eV too low, and that of an oxide of Al and Ti 1.5 eV too high. So a change in the barrier for electrons between insulators was no better than predicting none.", "caveats": ["By our own rule, a cell is partly crystallised if its cations' strongest Bragg peak is over half a perfect crystal's. Glassy ones have 0.15 to 0.4 of it, and some lie between.", "The hybrid's gaps of these glasses can miss those of real films by about 2 eV either way. Silica's is 9.9 eV against a measured 8.9 (Afanas'ev and Stesmans, 2000), and MgO's barriers on GaN are 2.3 eV for holes and 0.1 for electrons, against a measured 1.2 and 2.8 (Supardan and colleagues, 2019)."], "quench_ps": 14.1, "partly_crystallised": false, "density_g_cm3": 7.596, "optical_permittivity_zz": 3.871, "gap_ev": {"r2scan": 4.096, "hse06": 5.172, "dielectric_dependent_pbe0": 6.02, "dielectric_dependent_pbe0_with_vibrations": 5.961}, "cations": {"Hf": {"anions_around": 6.278, "median_bond_angstrom": 2.103}, "Ta": {"anions_around": 5.417, "median_bond_angstrom": 1.96}}, "largest_force_left_ev_angstrom": 0.058, "structure_from_learned_potential": {"lattice_angstrom": [[11.202, 0.0, 0.0], [0.0, 11.202, 0.0], [0.0, 0.0, 11.202]], "sites_fractional": [["Ta", 0.3196, 0.9325, 0.8586], ["Hf", 0.8073, 0.8258, 0.05], ["O", 0.7779, 0.2498, 0.0715], ["Hf", 0.6177, 0.2891, 0.9996], ["O", 0.2579, 0.2166, 0.0944], ["O", 0.6724, 0.8491, 0.1714], ["O", 0.2283, 0.0612, 0.8004], ["Hf", 0.1186, 0.1442, 0.6843], ["O", 0.9582, 0.708, 0.4626], ["O", 0.1973, 0.0851, 0.2876], ["O", 0.5137, 0.7735, 0.3091], ["O", 0.0705, 0.5892, 0.29], ["Hf", 0.6109, 0.0378, 0.8489], ["O", 0.6391, 0.3239, 0.5924], ["O", 0.6982, 0.0982, 0.2651], ["O", 0.3215, 0.5959, 0.2738], ["O", 0.5147, 0.4721, 0.7114], ["O", 0.2134, 0.474, 0.8232], ["O", 0.889, 0.8671, 0.6557], ["O", 0.3179, 0.4689, 0.0822], ["Hf", 0.944, 0.2499, 0.4777], ["O", 0.9846, 0.0717, 0.7979], ["Ta", 0.8574, 0.9525, 0.7965], ["O", 0.3709, 0.3038, 0.8816], ["Ta", 0.3645, 0.7195, 0.3889], ["O", 0.749, 0.6607, 0.0824], ["Ta", 0.017, 0.7544, 0.2998], ["O", 0.7287, 0.0283, 0.6968], ["O", 0.9513, 0.7697, 0.1518], ["O", 0.9916, 0.5729, 0.8811], ["Hf", 0.1241, 0.2342, 0.2329], ["Ta", 0.1827, 0.5446, 0.1707], ["Ta", 0.8385, 0.1323, 0.183], ["Ta", 0.5371, 0.4749, 0.5294], ["O", 0.8622, 0.9855, 0.1187], ["O", 0.8529, 0.3457, 0.8498], ["O", 0.4565, 0.0392, 0.2423], ["Ta", 0.4041, 0.1174, 0.1091], ["O", 0.0192, 0.5434, 0.6051], ["O", 0.0263, 0.0781, 0.5323], ["O", 0.2946, 0.3339, 0.301], ["Hf", 0.6055, 0.947, 0.3144], ["Hf", 0.4352, 0.4276, 0.2266], ["Ta", 0.1005, 0.6993, 0.58], ["O", 0.8674, 0.4013, 0.4354], ["O", 0.728, 0.8779, 0.8897], ["O", 0.4597, 0.6285, 0.4846], ["Hf", 0.9877, 0.4368, 0.7578], ["O", 0.4864, 0.9152, 0.8752], ["O", 0.7728, 0.629, 0.3348], ["O", 0.7977, 0.1281, 0.4999], ["O", 0.7939, 0.0836, 0.9063], ["O", 0.9472, 0.1824, 0.3035], ["Ta", 0.404, 0.0044, 0.5703], ["Ta", 0.0758, 0.714, 0.9044], ["O", 0.3296, 0.0015, 0.0206], ["O", 0.1245, 0.7109, 0.7444], ["O", 0.341, 0.8897, 0.4434], ["O", 0.2379, 0.2771, 0.6553], ["O", 0.6729, 0.5682, 0.5397], ["O", 0.9524, 0.8331, 0.9086], ["Hf", 0.8471, 0.5555, 0.5051], ["O", 0.1149, 0.281, 0.4184], ["Hf", 0.6853, 0.4017, 0.7648], ["Hf", 0.9275, 0.2048, 0.928], ["O", 0.4917, 0.2873, 0.1319], ["O", 0.9885, 0.9217, 0.3568], ["O", 0.7505, 0.8915, 0.4039], ["O", 0.3527, 0.8959, 0.6856], ["O", 0.8244, 0.4897, 0.6853], ["O", 0.1788, 0.8042, 0.3094], ["O", 0.3624, 0.4218, 0.5478], ["O", 0.5583, 0.9857, 0.4905], ["O", 0.6317, 0.2336, 0.8252], ["O", 0.5437, 0.1116, 0.0053], ["Hf", 0.1612, 0.9678, 0.415], ["Hf", 0.2242, 0.3494, 0.9695], ["Hf", 0.6306, 0.1459, 0.5773], ["O", 0.4502, 0.1779, 0.5053], ["O", 0.9953, 0.2839, 0.6479], ["O", 0.1089, 0.8634, 0.5569], ["O", 0.529, 0.402, 0.3795], ["O", 0.6331, 0.4443, 0.9282], ["O", 0.0011, 0.1832, 0.0897], ["O", 0.2245, 0.8096, 0.9136], ["Hf", 0.3442, 0.4005, 0.7357], ["Hf", 0.2966, 0.2723, 0.4739], ["O", 0.1068, 0.3996, 0.1286], ["Hf", 0.8771, 0.9577, 0.4996], ["O", 0.5568, 0.5516, 0.1883], ["Ta", 0.6613, 0.6737, 0.224], ["O", 0.0815, 0.2875, 0.8674], ["O", 0.1426, 0.6503, 0.0539], ["O", 0.2381, 0.6605, 0.5028], ["O", 0.5055, 0.0759, 0.6989], ["O", 0.2488, 0.0831, 0.5403]]}, "structure_after_r2scan": {"lattice_angstrom": [[11.054, 0.139, -0.348], [0.139, 11.172, 0.186], [-0.348, 0.186, 11.417]], "sites_fractional": [["Ta", 0.3318, 0.9179, 0.8599], ["Hf", 0.7947, 0.8304, 0.0552], ["O", 0.7485, 0.2528, 0.0744], ["Hf", 0.5867, 0.305, 0.9897], ["O", 0.2548, 0.2159, 0.0905], ["O", 0.6657, 0.8511, 0.1768], ["O", 0.2336, 0.0452, 0.7948], ["Hf", 0.1246, 0.1372, 0.6774], ["O", 0.9544, 0.7101, 0.4604], ["O", 0.1909, 0.0894, 0.2893], ["O", 0.5071, 0.7709, 0.3085], ["O", 0.0681, 0.5882, 0.2919], ["Hf", 0.6167, 0.0498, 0.8513], ["O", 0.6437, 0.3204, 0.5987], ["O", 0.696, 0.0927, 0.2694], ["O", 0.3181, 0.5937, 0.2786], ["O", 0.516, 0.468, 0.7076], ["O", 0.2158, 0.4653, 0.8078], ["O", 0.8881, 0.8711, 0.6613], ["O", 0.3127, 0.4772, 0.0854], ["Hf", 0.9403, 0.2491, 0.4725], ["O", 0.9933, 0.0709, 0.7948], ["Ta", 0.8636, 0.9545, 0.7976], ["O", 0.3916, 0.3175, 0.9009], ["Ta", 0.3599, 0.7209, 0.3857], ["O", 0.7322, 0.6655, 0.0833], ["Ta", 0.0149, 0.7552, 0.3037], ["O", 0.7301, 0.0405, 0.7018], ["O", 0.9409, 0.7716, 0.1584], ["O", 0.0116, 0.5685, 0.8767], ["Hf", 0.1138, 0.2402, 0.2314], ["Ta", 0.1755, 0.5418, 0.1769], ["Ta", 0.8232, 0.1379, 0.1792], ["Ta", 0.5342, 0.4713, 0.5333], ["O", 0.8441, 0.9911, 0.1145], ["O", 0.8649, 0.3409, 0.8464], ["O", 0.4523, 0.0351, 0.2384], ["Ta", 0.404, 0.114, 0.1014], ["O", 0.025, 0.5447, 0.6058], ["O", 0.03, 0.08, 0.5267], ["O", 0.2805, 0.344, 0.2976], ["Hf", 0.6069, 0.9436, 0.3201], ["Hf", 0.434, 0.4215, 0.2315], ["Ta", 0.1014, 0.6998, 0.5825], ["O", 0.8609, 0.4056, 0.4408], ["O", 0.7333, 0.8858, 0.8882], ["O", 0.455, 0.6279, 0.4888], ["Hf", 0.9995, 0.4333, 0.7556], ["O", 0.4992, 0.9195, 0.8824], ["O", 0.7679, 0.6291, 0.3342], ["O", 0.8008, 0.1225, 0.4986], ["O", 0.8051, 0.0879, 0.9024], ["O", 0.9354, 0.2009, 0.297], ["Ta", 0.4103, 0.9989, 0.5731], ["Ta", 0.0861, 0.7133, 0.9031], ["O", 0.3308, 0.9966, 0.0134], ["O", 0.1237, 0.7231, 0.743], ["O", 0.3418, 0.8873, 0.4471], ["O", 0.2533, 0.2623, 0.6586], ["O", 0.6695, 0.5645, 0.5358], ["O", 0.9607, 0.8313, 0.9115], ["Hf", 0.8444, 0.5578, 0.507], ["O", 0.111, 0.2812, 0.417], ["Hf", 0.6962, 0.401, 0.7683], ["Hf", 0.9437, 0.1971, 0.924], ["O", 0.4861, 0.2852, 0.138], ["O", 0.9873, 0.9257, 0.3474], ["O", 0.7549, 0.8839, 0.4124], ["O", 0.3664, 0.8891, 0.6888], ["O", 0.8311, 0.4932, 0.6857], ["O", 0.1804, 0.8042, 0.3102], ["O", 0.3556, 0.4208, 0.5495], ["O", 0.5607, 0.9824, 0.4918], ["O", 0.6274, 0.2407, 0.8308], ["O", 0.5404, 0.1156, 0.0023], ["Hf", 0.1639, 0.9679, 0.4111], ["Hf", 0.232, 0.3584, 0.9732], ["Hf", 0.6353, 0.1436, 0.5707], ["O", 0.4498, 0.1759, 0.4989], ["O", 0.0041, 0.2837, 0.6434], ["O", 0.0913, 0.8665, 0.5472], ["O", 0.5196, 0.3945, 0.3892], ["O", 0.6416, 0.4522, 0.9194], ["O", 0.993, 0.1817, 0.0932], ["O", 0.2489, 0.7853, 0.9149], ["Hf", 0.3504, 0.3909, 0.7342], ["Hf", 0.2949, 0.2749, 0.4721], ["O", 0.1015, 0.4022, 0.1187], ["Hf", 0.8924, 0.9487, 0.4989], ["O", 0.5484, 0.5476, 0.1893], ["Ta", 0.6506, 0.6734, 0.2213], ["O", 0.0936, 0.2857, 0.8721], ["O", 0.1335, 0.6592, 0.0658], ["O", 0.236, 0.6674, 0.5058], ["O", 0.5091, 0.0784, 0.6956], ["O", 0.2518, 0.0786, 0.5388]]}, "run_times": ["r²SCAN and HSE06 on the channel's crystal in our DFT code (8 atoms): 8 s on 16 vCPUs (Intel Xeon).", "melt, quench and vibrations of the glass with PET-MAD, 6 runs (96 atoms): 2,324 to 2,488 s each on 4 vCPUs (AMD EPYC).", "r²SCAN relaxation of the glass in our DFT code, 6 runs (96 atoms): 133 to 468 s each on 16 vCPUs (AMD EPYC, Intel Xeon).", "levels of the glass in our DFT code, once with HSE06 and twice with dielectric-dependent PBE0, 6 runs (96 atoms): 323 to 641 s each on 16 vCPUs (AMD EPYC, Intel Xeon).", "melt and quench of the insulator on the channel with PET-MAD, 10 runs (276 atoms): 741 to 1,582 s each on 16 vCPUs (AMD EPYC, Intel Xeon).", "r²SCAN relaxation of the stack in our DFT code, 10 runs (372 atoms): 220 to 579 s each on 16 vCPUs (AMD EPYC, Intel Xeon)."]}